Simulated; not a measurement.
{"formula": "Ba2CaWO6", "space_group": "I4/m", "property": "shifts of the vibrations at Γ with pressure", "method": {"name": "harmonic modes at Γ, from force constants by perturbation theory in r²SCAN, in cells with 2% less and more volume, with the shape and atoms relaxed", "program": "The DFT code, with our own scripts for the modes and their slopes", "known_error": "In our tests on 14 insulators without moments, half of 62 measured slopes, all under 10 cm⁻¹ per GPa, were met within 0.4, and nine in ten within 1.1."}, "notes": ["A Grüneisen parameter is −d ln ν/d ln V, and a slope is that times the frequency over the bulk modulus, both at zero pressure and 0 K.", "Under 50 cm⁻¹ neither a Grüneisen parameter nor a slope counts as a value, since a small error in the forces can change them much.", "In our tests, two codes' Grüneisen parameters differed by up to 0.15 for lines above 170 cm⁻¹, and mostly by up to 0.4 for those from 90 to 150, and none under 90 was compared. For a line near 90 cm⁻¹ that pressure softens fast, they were −5.9 and −4.4.", "Polar modes are taken at their transverse frequencies.", "The values leave out spin–orbit coupling.", "The remaining notes are on the crystal's structure and ground state.", "In a wide-gap oxide of Ti, V, Nb, Ta, Mo or W, the gap in r²SCAN is typically 0 to 15% below the measured edge of absorption, by our tests."], "values": {"highest_mode_slope_cm-1_per_GPa": 6.3, "highest_mode_gruneisen_parameter": 0.94, "least_gruneisen_parameter_of_modes_from_50_cm-1": 0.35, "modes": [{"frequency_cm-1": 31, "symmetry": "Eg", "allowed_in": "Raman", "gruneisen_parameter": null, "slope_cm-1_per_GPa": null, "kinetic_energy_and_motion": "O 98%; turns WO₆ groups"}, {"frequency_cm-1": 101, "symmetry": "Eg", "allowed_in": "Raman", "gruneisen_parameter": 2.6, "slope_cm-1_per_GPa": 2.1, "kinetic_energy_and_motion": "Ba 97%"}, {"frequency_cm-1": 102, "symmetry": "Eu", "allowed_in": "infrared", "gruneisen_parameter": 4.1, "slope_cm-1_per_GPa": 3.4, "kinetic_energy_and_motion": "Ba 52%, W 23%, O 23%"}, {"frequency_cm-1": 105, "symmetry": "Bg", "allowed_in": "Raman", "gruneisen_parameter": 2.7, "slope_cm-1_per_GPa": 2.3, "kinetic_energy_and_motion": "Ba 100%"}, {"frequency_cm-1": 111, "symmetry": "Ag", "allowed_in": "Raman", "gruneisen_parameter": 2.4, "slope_cm-1_per_GPa": 2.2, "kinetic_energy_and_motion": "O 100%; turns WO₆ groups"}, {"frequency_cm-1": 112, "symmetry": "Au", "allowed_in": "infrared", "gruneisen_parameter": 3.9, "slope_cm-1_per_GPa": 3.5, "kinetic_energy_and_motion": "Ba 53%, W 25%, O 20%"}, {"frequency_cm-1": 204, "symmetry": "Eu", "allowed_in": "infrared", "gruneisen_parameter": 0.35, "slope_cm-1_per_GPa": 0.6, "kinetic_energy_and_motion": "O 96%; bends WO₆ groups"}, {"frequency_cm-1": 220, "symmetry": "Bu", "allowed_in": "neither Raman nor infrared", "gruneisen_parameter": 0.68, "slope_cm-1_per_GPa": 1.2, "kinetic_energy_and_motion": "O 100%; bends WO₆ groups"}, {"frequency_cm-1": 254, "symmetry": "Eu", "allowed_in": "infrared", "gruneisen_parameter": 1.26, "slope_cm-1_per_GPa": 2.6, "kinetic_energy_and_motion": "O 46%, Ca 45%"}, {"frequency_cm-1": 255, "symmetry": "Au", "allowed_in": "infrared", "gruneisen_parameter": 1.26, "slope_cm-1_per_GPa": 2.6, "kinetic_energy_and_motion": "Ca 49%, O 45%"}, {"frequency_cm-1": 304, "symmetry": "Au", "allowed_in": "infrared", "gruneisen_parameter": 0.94, "slope_cm-1_per_GPa": 2.3, "kinetic_energy_and_motion": "Ca 43%, W 36%, O 22%"}, {"frequency_cm-1": 305, "symmetry": "Eu", "allowed_in": "infrared", "gruneisen_parameter": 1.08, "slope_cm-1_per_GPa": 2.7, "kinetic_energy_and_motion": "Ca 44%, W 34%, O 22%"}, {"frequency_cm-1": 411, "symmetry": "Eg", "allowed_in": "Raman", "gruneisen_parameter": 0.39, "slope_cm-1_per_GPa": 1.3, "kinetic_energy_and_motion": "O 100%; bends WO₆ groups"}, {"frequency_cm-1": 413, "symmetry": "Bg", "allowed_in": "Raman", "gruneisen_parameter": 0.42, "slope_cm-1_per_GPa": 1.4, "kinetic_energy_and_motion": "O 100%; bends WO₆ groups"}, {"frequency_cm-1": 578, "symmetry": "Eu", "allowed_in": "infrared", "gruneisen_parameter": 1.47, "slope_cm-1_per_GPa": 6.8, "kinetic_energy_and_motion": "O 97%; stretches W–O antisymmetrically"}, {"frequency_cm-1": 581, "symmetry": "Au", "allowed_in": "infrared", "gruneisen_parameter": 1.43, "slope_cm-1_per_GPa": 6.7, "kinetic_energy_and_motion": "O 97%; stretches W–O antisymmetrically"}, {"frequency_cm-1": 589, "symmetry": "Ag", "allowed_in": "Raman", "gruneisen_parameter": 1.59, "slope_cm-1_per_GPa": 7.6, "kinetic_energy_and_motion": "O 100%; stretches W–O antisymmetrically"}, {"frequency_cm-1": 590, "symmetry": "Bg", "allowed_in": "Raman", "gruneisen_parameter": 1.62, "slope_cm-1_per_GPa": 7.7, "kinetic_energy_and_motion": "O 100%; stretches W–O antisymmetrically"}, {"frequency_cm-1": 829, "symmetry": "Ag", "allowed_in": "Raman", "gruneisen_parameter": 0.94, "slope_cm-1_per_GPa": 6.3, "kinetic_energy_and_motion": "O 100%; stretches W–O symmetrically"}], "bulk_modulus_GPa": 124, "percent_change_of_axes_for_1_percent_of_volume": {"a": 0.34, "c": 0.31}}, "structure": {"cell": {"a": 5.928, "c": 8.44}, "sites": [["Ba", "4d", 0, 0.5, 0.25], ["Ca", "2a", 0, 0, 0], ["W", "2b", 0, 0, 0.5], ["O", "4e", 0, 0, 0.2716], ["O", "8h", 0.2442, 0.2998, 0]], "relaxed_in": "r²SCAN", "starting_structure": "a measured one from the Crystallography Open Database"}, "measured": ["The measured highest Raman-active phonon that isn't an LO mode is 834 cm⁻¹, by Raman spectroscopy, on a polycrystal (Andrews et al., Dalton Transactions, 2015).", "A measured frequency includes anharmonicity, which a harmonic one leaves out, and a mode that the measurement doesn't see can lie higher."], "ground_state": {"method": "r²SCAN", "program": "dft", "energy_above_hull_meV_per_atom": 0, "magnetic_order": "none"}, "notes_on_the_results": {"notes": ["A separate calculation of its harmonic spectrum, by frozen waves, found no imaginary mode at its own wavevectors."]}, "run_times": {"this_property": ["r²SCAN relaxation in a fixed cell, 5 runs (10 atoms, 245 k-points): from 6 s (2 steps) to 21 s (4 steps) on 16 vCPUs (AMD EPYC), summing to 52 s.", "r²SCAN DFPT Γ-point phonons with their ground state, 3 runs (10 atoms, 4×4×4 k-mesh): 12 to 13 s each on 16 vCPUs (AMD EPYC), summing to 38 s.", "Together these used 24 vCPU-minutes."]}}